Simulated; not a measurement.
{"formula": "BaHo2ZnO5", "space_group": "Pnma", "property": "the electronic and static permittivities, Born charges and optical vibrations at Γ", "method": {"name": "the dielectric response, starting from the crystal as relaxed in PBE0", "program": "our DFT code", "run_in": "PBE0", "by_quantity": ["birefringence: PBE0, of the electrons alone, at long wavelengths; in size", "refractive index: PBE0, of the electrons alone, at long wavelengths"], "in_general": "Perturbation theory gives the electronic permittivity and, except in most magnets, the Born charges. Where it can't take the ground state's functional, another stands in. Harmonic vibrations give the ions' part. Against measurements, r²SCAN's electronic permittivity was typically 5% off (HSE06's 2%), at worst 31% high or 66% low, and the top frequency 3%. Across 120 crystals, r²SCAN's static permittivity was typically 4% off below 20, and 21% above. Our DFT code gives the electrons' response and force constants. A repeat uses VASP. Our own scripts take slopes where runs give only forces or Berry phases, impose symmetry and sum rules, find the modes, and apply Gonze and Lee's formulas.", "caveats": ["Our DFT code calculated the response to a field and the vibrations at Γ by perturbation theory in PBE0, for the relaxed crystal. The force constants come from a coarser k-mesh than usual, and are corrected by the change that r²SCAN shows between the two. The field's k-mesh was a little too coarse. So the response is corrected by two thirds of the change that r²SCAN shows from that mesh to a converged one, since HSE06's electronic permittivity changed by about that share in our tests.", "Our PAW files hold the 4f electrons of Ho in the core, as those of a trivalent ion, so its 4f moments and levels are left out unless a method treats that shell by name."]}, "values": {"electronic_permittivity": 3.98, "static_permittivity": 19.4, "refractive_index": 1.994, "birefringence": 0.016, "lowest_optical_vibration_at_Γ_in_cm⁻¹": 52, "highest_vibration_at_Γ_without_the_longitudinal_shift_in_cm⁻¹": 617, "highest_vibration_at_Γ_with_the_longitudinal_shift_in_cm⁻¹": 617}, "structure": {"cell": {"a": 12.265, "b": 5.676, "c": 7.041}, "sites": [["Ba", "4c", 0.1009, 0.25, 0.0774], ["Ho", "4c", 0.208, 0.25, 0.6198], ["Ho", "4c", 0.4258, 0.25, 0.8998], ["Zn", "4c", 0.3498, 0.25, 0.309], ["O", "4c", 0.3995, 0.25, 0.5754], ["O", "8d", 0.0662, 0.5018, 0.6636], ["O", "8d", 0.2248, 0.0007, 0.3586]], "relaxed_in": "PBE0", "starting_structure": "a measured one from the Crystallography Open Database"}, "notes_on_the_results": {"notes": ["Our DFT code calculated the response to a field and the vibrations at Γ by perturbation theory in PBE0, for the relaxed crystal. The force constants come from a coarser k-mesh than usual, and are corrected by the change that r²SCAN shows between the two. The field's k-mesh was a little too coarse. So the response is corrected by two thirds of the change that r²SCAN shows from that mesh to a converged one, since HSE06's electronic permittivity changed by about that share in our tests. Uncorrected, its mean is 3.94.", "Electronic permittivity ε∞, with the ions held: 4.01 along a, 3.98 along b and 3.94 along c, with a mean of 3.98. Well below the gap and above the vibrations, the mean gives a refractive index of 1.994, and the birefringence is 0.016.", "Born charges in e, as means over directions, with their range over an element's sites: Ba +2.76, Ho +3.66 to +3.78, Zn +2.10, O −2.49 to −2.42.", "Static permittivity, with the ions free and the cell held: 18.2 along a, 21.1 along b and 18.8 along c, with a mean of 19.4. Of the 15.4 that the ions add to the mean, 1.93 comes from the vibration at 217 cm⁻¹ (kinetic energy 87% O and 12% Zn), 1.88 from that at 274 cm⁻¹ (77% O and 13% Ho) and 1.87 from that at 294 cm⁻¹ (78% O and 17% Zn). The lowest vibration that adds 0.1 or more is at 70 cm⁻¹ (72% Ba and 24% Ho), and adds 0.22. The polar vibrations' mean frequency, weighted by what each adds and taken over inverse squares, is 153 cm⁻¹.", "Optical vibrations at Γ, without the longitudinal shift, run from 52 to 617 cm⁻¹, and number 105. The lowest one's kinetic energy is 52% Ho, 20% Ba and 19% O, and the highest one's 99% O. With the field that a long polar wave brings, the polar vibrations reach 614 cm⁻¹ at most, so the highest frequency is still the 617 of one that isn't polar."]}, "run_times": {"this_calculation": ["Our DFT code, PBE0 DFPT Γ-point phonons with their ground state (36 atoms, 8 k-points): 54 min on 16 vCPUs (AMD EPYC).", "Our DFT code, r²SCAN DFPT Γ-point phonons with their ground state, 2 runs (36 atoms): 8.1 min (8 k-points) and 10 min (24 k-points) on 16 vCPUs.", "Our DFT code, PBE0 single point (36 atoms, 6 k-points): 3.0 min on 16 vCPUs (Intel Xeon).", "Our DFT code, PBE0 DFPT permittivity and Born charges with their ground state (36 atoms, 6 k-points): 5.8 min on 16 vCPUs (AMD EPYC).", "Our DFT code, r²SCAN DFPT permittivity and Born charges with their ground state, 2 runs (36 atoms): 73 s (6 k-points) and 3.6 min (24 k-points, 96-point k-mesh for the field's response in a reduced basis) on 16 vCPUs (AMD EPYC).", "Together these used 23 vCPU-hours."]}}